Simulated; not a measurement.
{"title": "Surface group's replacement, on hydroxylated bixbyite Y₂O₃(111), with 3.1 bridging OH per nm²: N₂H₄ replaces a surface OH with NHNH₂, releasing H₂O", "sort": "surface group's replacement", "process": "Steps of this sort occur in a surface's treatment before or during atomic layer deposition. These molecules and this surface are one of many combinations that were calculated for comparison, and need not be a working process.", "equation": "OH* + N₂H₄ → NHNH₂* + H₂O", "notation": "A star marks what is bound to the surface.", "surface": "hydroxylated bixbyite Y₂O₃(111), with 3.1 bridging OH per nm²", "molecules": ["N₂H₄, hydrazine", "H₂O, water"], "series": [{"series": "on several surfaces: N₂H₄ replaces a surface OH with NHNH₂, releasing H₂O", "what_changes": "the surface", "here": "hydroxylated bixbyite Y₂O₃(111), with 3.1 bridging OH per nm²"}, {"series": "on hydroxylated bixbyite Y₂O₃(111), with 3.1 bridging OH per nm²: HY replaces a surface OH with Y, releasing H₂O", "what_changes": "the molecule HY", "here": "N₂H₄"}], "method": {"slab": "The slab was cut from the bulk crystal, with 3 trilayers, of which the lowest is held. Water was split on it, at places that were sought with the learned potential PET-MAD and ranked in r²SCAN+rVV10. Its back has the same ending, which is held too. The cell has r²SCAN+rVV10's own lattice constants. For this record DFT relaxed all but the 49 held atoms of the slab's 138 (Y₄₈H₁₂O₇₈), in a periodic cell of 14.97 by 14.97 Å at 120° (1.94 nm²) that is 25 Å high. Any DFT that went into making the slab beforehand, as for its lattice constants, was done in our DFT code, another plane-wave PAW code.", "dft": "Plane-wave PAW DFT in VASP 6.6.1, with a cutoff of 500 eV, the Γ point alone, Gaussian smearing of 0.01 eV and a dipole correction. Each gas is one molecule in a box, at the same cutoff. The PAW datasets are VASP's H_GW, N_GW_new, O_GW_new and Y_sv, whose projectors are applied in real space on slabs. Structures were converged on r²SCAN+rVV10's own forces, to 0.03 eV/Å unless a doubt says otherwise, by our optimiser, in which a learned potential only chooses the next point. Each energy is then a single point from a fresh start, with its total moment held at a whole number. Where a closed shell on a slab had orbitals that polarise easily, or a narrow gap, a start with opposed moments was tried too, and a triplet if that won, if the gap was narrow or, in r²SCAN+rVV10, if one atom had filled and empty levels close together. A molecule with a small gap was tried at other total moments. Other methods began from r²SCAN+rVV10's moments, and on a slab kept an open shell's total. The lowest state is given, and that search can miss a lower one. The values in HSE06-D3(BJ), rev-vdW-DF2 and RPBE are such single points on r²SCAN+rVV10's structures, and not those methods' own minima or saddles. RPBE has no dispersion term, so can put a state that dispersion binds, as it does a large adsorbed molecule, far too high. Short launches in RPBE start each run, seed its spins, and print the charges of r²SCAN+rVV10's orbitals, which they then hold still. Their energies and forces, of which VASP can warn, aren't used.", "search": "Paths were searched with the potential PET-MAD (PET-MAD-S 1.6, learned from r²SCAN without spin), with D3(BJ) added. From 3 choices of reacting atoms it relaxed 219 poses with the bonds half made, tried to climb from 32 of them to saddles, and drove the bonds from 20 other starts, and found 19 paths, repeats included. A second learned potential made 139 further searches for saddles and relaxed 200 poses of the adsorbed gas. The path that is given began as the second potential's proposal. 5 of the lowest paths were then tried in DFT. The record gives one that runs downhill from the gas if there is one, and otherwise the lowest, preferring those without side reactions. Each saddle has a negative curvature in DFT, and was followed down on both sides. A lower path, or another reaction altogether, may exist. Any barrier between the gas and the path's start wasn't searched for in DFT.", "zero_point_terms": "They are harmonic, from the vibrations of 8 atoms at and around the reacting bonds, with all the others held. Each is for r²SCAN+rVV10's own states, and needn't suit a method whose value is between others. None is given for a value whose free molecule isn't wholly among those atoms. DFT's are from central differences of 0.03 Å, which soften the turning of an X–H, so that a free H₂'s or HF's reads up to about 200i cm⁻¹. "}, "known_errors": ["This sort of step hasn't been checked against measurements. Where 17 of our saddles' energies from the gas were set against experiments, mostly for small molecules on silicon and metals, r²SCAN+rVV10 was off by 0.38 eV on average (70% of their mean size), and too low in 16. On the same structures the error was 0.30 eV (55%) in rev-vdW-DF2, 0.28 eV (51%) in RPBE. These checks, and any counts of repeated searches, are from calculations in our DFT code, another code. On our DFT code's structures for 81 cases, VASP's barriers and energies differed from that code's by a mean 0.016 eV in r²SCAN+rVV10 (1.4% of their mean size), by 0.009 eV or less in HSE06-D3(BJ) and RPBE (under 1%), and by 0.031 eV in rev-vdW-DF2 (3%). In the 38 quickest of 64 cases that were repeated whole, r²SCAN+rVV10's values differed by a median 0.013 eV (1%). But three of those searches ended with another path or site, and had values up to fourfold, or 1.5 eV, apart.", "In 97 random steps of this kind, searched with one potential, a second search with twice the tries found a path more than 0.1 eV lower, or one with no barrier, in 16, where barriers averaged 0.9 eV. Three slower ones hadn't ended, and neither search can find a mechanism that wasn't among its routes.", "In our DFT code, a finer k-mesh moved barriers and reaction energies by under 0.01 eV on average (under 1%), and by 0.17 eV at most.", "Energies are electronic ones, extrapolated to no smearing, with no zero-point, thermal or entropy terms and no spin–orbit coupling. They hold for this slab and coverage, and the slab's size wasn't varied for this case."], "doubts": ["Some of these results are doubtful; see the notes after them."], "reacting_bonds": {"site_and_mechanism": "in place of an OH bonded to three Y, with the molecule's hydrogen going straight to the OH", "bonds_to_form": ["H141–O132", "Y116–N139"], "bonds_to_break": ["N139–H141"], "bonds_free_to_break_or_stay": ["Y102–O132", "Y111–O132", "Y116–O132"]}, "outcome": "Two saddles were found on the path. The path's largest rise is from the adsorbed complex to the products apart.", "values": [{"quantity": "barrier, for a part of the step", "definition": "The energy of saddle 2 less that of the adsorbed complex. It's the path's largest rise from a minimum to a later saddle. The path itself starts 0.37 eV above the latter, and no barrier between those two was calculated.", "eV": {"r²SCAN+rVV10": 0.88, "HSE06-D3(BJ)": 0.87, "rev-vdW-DF2": 0.87, "RPBE": 0.93}}, {"quantity": "saddle's energy from the gas, for a part of the step", "definition": "The energy of saddle 2 less that of the reactants apart. It's negative where the saddle lies below the gas's level.", "eV": {"r²SCAN+rVV10": -0.41, "HSE06-D3(BJ)": -0.43, "rev-vdW-DF2": -0.32, "RPBE": 0.38}, "agreement": "The slab's 3 methods with dispersion agree on the sign, and span 0.11 eV, or 27% of r²SCAN+rVV10's value. RPBE, without dispersion, has the opposite sign to r²SCAN+rVV10."}, {"quantity": "reverse barrier, for a part of the step, out of an earlier well", "definition": "The energy of saddle 1 less that of intermediate 1. It's the largest such rise on the way back from the path's end. Intermediate 1 comes before the step's own change is complete, and from the path's end back to it the largest rise is only 0.06 eV in r²SCAN+rVV10.", "eV": {"r²SCAN+rVV10": 0.37, "HSE06-D3(BJ)": 0.47, "rev-vdW-DF2": 0.4, "RPBE": 0.47}, "agreement": "The slab's 3 methods with dispersion span 0.10 eV, or 27% of r²SCAN+rVV10's value.", "zero_point_term_to_add_eV": {"r²SCAN+rVV10": 0.0}}, {"quantity": "largest rise", "definition": "Each method's own largest rise from one state to a later one, between the reactants and the products, among the states that it calculated. In r²SCAN+rVV10 it's from the adsorbed complex to the products apart.", "eV": {"r²SCAN+rVV10": 1.64, "HSE06-D3(BJ)": 1.58, "rev-vdW-DF2": 1.53, "RPBE": 1.15}}, {"quantity": "adsorption energy", "definition": "The energy of the adsorbed complex less that of the reactants apart. It's negative where the gas binds, before it reacts. Only places near the reacting sites were searched.", "eV": {"r²SCAN+rVV10": -1.29, "HSE06-D3(BJ)": -1.29, "rev-vdW-DF2": -1.19, "RPBE": -0.54}, "agreement": "The slab's 3 methods with dispersion agree on the sign, and span 0.10 eV, or 8% of r²SCAN+rVV10's value. RPBE, without dispersion, has the same sign as r²SCAN+rVV10."}, {"quantity": "reaction energy", "definition": "The energy of the products apart less that of the reactants apart. It's negative where the step releases energy. The surface after was relaxed from this path's end, and may not be in its lowest form.", "eV": {"r²SCAN+rVV10": 0.35, "HSE06-D3(BJ)": 0.28, "rev-vdW-DF2": 0.35, "RPBE": 0.61}, "agreement": "The slab's 3 methods with dispersion agree on the sign, and span 0.07 eV, or 20% of r²SCAN+rVV10's value. RPBE, without dispersion, has the same sign as r²SCAN+rVV10."}, {"quantity": "reaction energy to the lowest product found", "definition": "The same equation's energy, to the lowest product of a separate search over sites and conformers, which a learned potential proposed and DFT relaxed. No path to that product was calculated. This case's series take this value. Its route or site, before it relaxed: in place of an OH bonded to three Y, with the molecule's hydrogen going straight to the OH. In it Y102 is bonded to O99, O101, O123, O95, O79 and N140; Y111 is bonded to O122, O85, O119, O96, O101 and N139; Y116 is bonded to O96, O125, O95, O90, O129 and N139; N139 is bonded to H142, N140, Y116 and Y111.", "eV": {"r²SCAN+rVV10": 0.23, "HSE06-D3(BJ)": 0.13, "rev-vdW-DF2": 0.22, "RPBE": 0.45}, "agreement": "The slab's 3 methods with dispersion agree on the sign, and span 0.10 eV, or 43% of r²SCAN+rVV10's value. RPBE, without dispersion, has the same sign as r²SCAN+rVV10."}, {"quantity": "reaction energy before anything leaves", "definition": "The energy of the path's end less that of the reactants apart.", "eV": {"r²SCAN+rVV10": -0.48, "HSE06-D3(BJ)": -0.49, "rev-vdW-DF2": -0.38, "RPBE": 0.31}, "agreement": "The slab's 3 methods with dispersion agree on the sign, and span 0.11 eV, or 23% of r²SCAN+rVV10's value. RPBE, without dispersion, has the opposite sign to r²SCAN+rVV10."}, {"quantity": "desorption energy of what leaves", "definition": "The energy of the products apart less that of the path's end. It includes the surface's relaxation afterwards, and no barrier to it was searched for.", "eV": {"r²SCAN+rVV10": 0.83, "HSE06-D3(BJ)": 0.78, "rev-vdW-DF2": 0.73, "RPBE": 0.3}}], "notes": ["Where two minima follow each other on the path, the saddle between them wasn't located. They can differ in conformation or in bonding.", "No rate is given, since the barrier or the vibrations that were calculated don't support one.", "HSE06-D3(BJ)'s exact exchange is on VASP's coarser grid (PRECFOCK = Fast). "], "states": {"about": "All of these are r²SCAN+rVV10's, unless a key names another method. An atom's number is its place in the cell, and a bonded neighbour is any atom within about 1.3 times the sum of the covalent radii, which at a saddle can be a mere contact. Energies count from the surface before the step, with any arriving gas far away. An imaginary wavenumber is from DFT's curvature along a direction that the optimiser's model gave, so its size is roughly a lower limit. Stiff vibrations are the harmonic ones above 1300 cm⁻¹, of the atoms around the reacting bonds alone. A slab's gap and edges are those of the whole thin slab at its k-points, surface states and underside included, so they aren't the material's own. Where a molecule has no bound empty level, its LUMO is a state of its box. The dipole is the whole cell's, and is positive where its positive end is on top. Bader's charges are from VASP's smooth valence density, in basins that critic2 found, and in tests lay up to 0.23 e from those of our DFT code (about 6% of Si's, and 10% of H's). ", "in_order": [{"state": "the surface before the step", "is": "a minimum", "lengths_Å": {"Y102–O132": 2.79, "Y111–O132": 2.51, "Y116–O132": 2.41}, "stiff_vibrations_per_cm": [3815], "bonded_neighbours_Å": {"Y102": "O101 2.23, O123 2.25, O79 2.26, O95 2.26, O99 2.28, O132 2.79", "Y111": "O122 2.22, O85 2.27, O96 2.31, O119 2.31, O101 2.33, O132 2.51", "Y116": "O96 2.15, O125 2.23, O95 2.23, O90 2.35, O132 2.41, O129 2.47", "O132": "H138 0.96, Y116 2.41, Y111 2.51, Y102 2.79"}, "bader_charges_e": {"Y102": 2.2, "Y111": 2.23, "Y116": 2.23, "O132": -1.43}, "gap_eV": {"r²SCAN+rVV10": 3.86, "HSE06-D3(BJ)": 4.64}, "band_edges_from_the_vacuum_eV": {"r²SCAN+rVV10": {"highest_filled": -5.14, "lowest_empty": -1.28}, "HSE06-D3(BJ)": {"highest_filled": -5.83, "lowest_empty": -1.19}}, "dipole_e_Å": 0.02}, {"state": "the arriving gas", "is": "a molecule of N₂H₄", "lengths_Å": {"N139–H141": 1.02}, "stiff_vibrations_per_cm": [1662, 3424, 3526], "bonded_neighbours_Å": {"N139": "H142 1.01, H141 1.02, N140 1.43", "H141": "N139 1.02"}, "bader_charges_e": {"N139": -0.81, "H141": 0.4}, "homo_lumo_gap_eV": {"r²SCAN+rVV10": 5.76, "HSE06-D3(BJ)": 6.31}}, {"state": "the adsorbed complex", "is": "a minimum off the path, the lowest that was found with the gas whole, which may lie at another site", "energy_eV": -1.29, "lengths_Å": {"N139–H141": 1.03, "N140–Y104": 2.64, "N139–Y102": 2.65}, "stiff_vibrations_per_cm": [1306, 1655, 3183, 3434, 3794], "bonded_neighbours_Å": {"Y102": "O99 2.23, O101 2.25, O123 2.25, O79 2.27, O95 2.29, N139 2.65", "Y104": "O122 2.25, O100 2.26, O80 2.28, O101 2.29, O94 2.30, N140 2.64", "N139": "H142 1.02, H141 1.03, N140 1.45, Y102 2.65", "N140": "H144 1.02, H143 1.02, N139 1.45, Y104 2.64", "H141": "N139 1.03"}, "bader_charges_e": {"Y102": 2.2, "Y104": 2.21, "N139": -0.9, "N140": -0.85, "H141": 0.5, "sum over the atoms from the gas": 0.01}, "gap_eV": {"r²SCAN+rVV10": 3.76, "HSE06-D3(BJ)": 4.44}, "dipole_e_Å": 0.38, "other_bonds_since_the_reactants": "Y102–N139 and Y104–N140 formed"}, {"state": "the path's start", "is": "a minimum", "energy_eV": -0.91, "lengths_Å": {"H141–O132": 2.53, "Y116–N139": 3.36, "N139–H141": 1.02, "Y102–O132": 2.61, "Y111–O132": 2.54, "Y116–O132": 2.48}, "other_bonds_since_the_reactants": "Y113–N139 and Y116–N140 formed"}, {"state": "saddle 1", "is": "a saddle", "energy_eV": -0.58, "lengths_Å": {"H141–O132": 1.78, "Y116–N139": 3.16, "N139–H141": 1.04, "Y102–O132": 2.29, "Y111–O132": 3.52, "Y116–O132": 2.72}, "angles_deg": {"N139–H141–O132": 137, "Y102–O132–H141": 140, "Y111–O132–H141": 58, "Y116–O132–H141": 88, "H141–N139–Y116": 82, "O132–Y116–N139": 53}, "stiff_vibrations_per_cm": [1389, 1562, 3133, 3445, 3780], "bonded_neighbours_Å": {"Y102": "O123 2.25, O101 2.28, O99 2.29, O132 2.29, O79 2.30, O95 2.31", "Y111": "O122 2.20, O85 2.23, O119 2.27, O96 2.28, O101 2.34", "Y116": "O96 2.17, O95 2.22, O125 2.32, O90 2.37, O129 2.45, O132 2.72, N140 2.61", "O132": "H138 0.96, Y102 2.29, Y116 2.72", "N139": "H142 1.02, H141 1.04, N140 1.44", "H141": "N139 1.04"}, "bader_charges_e": {"Y102": 2.21, "Y111": 2.21, "Y116": 2.23, "O132": -1.37, "N139": -0.91, "H141": 0.51}, "gap_eV": {"r²SCAN+rVV10": 3.84, "HSE06-D3(BJ)": 4.57}, "dipole_e_Å": 0.33, "other_bonds_since_the_reactants": "Y116–N140 formed"}, {"state": "intermediate 1", "is": "a minimum", "energy_eV": -0.95, "lengths_Å": {"H141–O132": 1.6, "Y116–N139": 3.48, "N139–H141": 1.07, "Y102–O132": 2.24, "Y111–O132": 4.05, "Y116–O132": 4.6}, "stiff_vibrations_per_cm": [1431, 1677, 2581, 3411, 3809], "bonded_neighbours_Å": {"Y102": "O99 2.24, O132 2.24, O123 2.27, O101 2.30, O95 2.33, O79 2.35", "Y111": "O122 2.19, O85 2.25, O119 2.29, O101 2.31, O96 2.32, N139 2.56", "Y116": "O96 2.16, O95 2.22, O125 2.24, O90 2.25, O129 2.45, N140 2.59", "O132": "H138 0.96, Y102 2.24", "N139": "H142 1.02, H141 1.07, N140 1.45, Y111 2.56", "H141": "N139 1.07"}, "bader_charges_e": {"Y102": 2.21, "Y111": 2.21, "Y116": 2.2, "O132": -1.35, "N139": -0.92, "H141": 0.56}, "gap_eV": {"r²SCAN+rVV10": 3.88, "HSE06-D3(BJ)": 4.61}, "dipole_e_Å": 0.22, "other_bonds_since_the_reactants": "Y111–N139 and Y116–N140 formed"}, {"state": "intermediate 2", "is": "a minimum", "energy_eV": -0.47, "lengths_Å": {"H141–O132": 0.96, "Y116–N139": 2.98, "N139–H141": 3.05, "Y102–O132": 2.58, "Y111–O132": 5.25, "Y116–O132": 5.28}, "other_bonds_since_the_reactants": "Y102–N139, Y111–N139 and Y116–N140 formed"}, {"state": "saddle 2", "is": "a saddle", "energy_eV": -0.41, "lengths_Å": {"H141–O132": 0.96, "Y116–N139": 2.92, "N139–H141": 3.63, "Y102–O132": 2.59, "Y111–O132": 5.17, "Y116–O132": 5.0}, "angles_deg": {"N139–H141–O132": 47, "Y102–O132–H141": 175, "Y111–O132–H141": 129, "Y116–O132–H141": 125, "H141–N139–Y116": 117, "O132–Y116–N139": 34}, "imaginary_wavenumber_per_cm": 247, "stiff_vibrations_per_cm": [1345, 1507, 2294, 3331, 3864], "bonded_neighbours_Å": {"Y102": "O101 2.22, O95 2.27, O99 2.31, O79 2.31, O123 2.39, O132 2.59, H138 2.48, N139 2.65", "Y111": "O122 2.21, O85 2.28, O119 2.31, O96 2.32, O101 2.37, N139 2.45", "Y116": "O96 2.16, O125 2.23, O95 2.25, O90 2.30, O129 2.49, N140 2.49, N139 2.92", "O132": "H141 0.96, H138 1.05, Y102 2.59", "N139": "H142 1.03, N140 1.46, Y111 2.45, Y102 2.65, Y116 2.92", "H141": "O132 0.96"}, "bader_charges_e": {"Y102": 2.22, "Y111": 2.21, "Y116": 2.21, "O132": -1.39, "N139": -0.99, "H141": 0.65}, "gap_eV": {"r²SCAN+rVV10": 3.61, "HSE06-D3(BJ)": 4.34}, "dipole_e_Å": 0.22, "other_bonds_since_the_reactants": "Y111–N139 and Y116–N140 formed"}, {"state": "the path's end", "is": "a minimum", "energy_eV": -0.48, "lengths_Å": {"H141–O132": 0.96, "Y116–N139": 2.91, "N139–H141": 3.89, "Y102–O132": 2.58, "Y111–O132": 5.13, "Y116–O132": 5.09}, "stiff_vibrations_per_cm": [1349, 1659, 2469, 3341, 3788], "bonded_neighbours_Å": {"Y102": "O101 2.22, O95 2.28, O79 2.31, O99 2.32, O123 2.37, O132 2.58, H138 2.43, N139 2.65", "Y111": "O122 2.21, O85 2.28, O119 2.31, O96 2.32, O101 2.36, N139 2.47", "Y116": "O96 2.16, O125 2.23, O95 2.25, O90 2.31, O129 2.48, N140 2.49, N139 2.91", "O132": "H141 0.96, H138 1.04, Y102 2.58", "N139": "H142 1.02, N140 1.47, Y111 2.47, Y102 2.65, Y116 2.91", "H141": "O132 0.96"}, "bader_charges_e": {"Y102": 2.21, "Y111": 2.21, "Y116": 2.21, "O132": -1.33, "N139": -1.0, "H141": 0.61}, "gap_eV": {"r²SCAN+rVV10": 3.61, "HSE06-D3(BJ)": 4.39}, "dipole_e_Å": 0.0, "other_bonds_since_the_reactants": "Y102–N139, Y111–N139 and Y116–N140 formed"}, {"state": "the surface after the step", "is": "a minimum", "lengths_Å": {"Y116–N139": 3.04}, "stiff_vibrations_per_cm": [1322, 3293], "bonded_neighbours_Å": {"Y102": "O101 2.25, O123 2.27, O95 2.27, O79 2.28, O99 2.29, N139 2.61", "Y111": "O122 2.21, O85 2.27, O96 2.31, O119 2.33, O101 2.35, N139 2.55", "Y116": "O96 2.16, O125 2.22, O95 2.23, O90 2.29, O129 2.47, N140 2.51", "N139": "H142 1.03, N140 1.47, Y111 2.55, Y102 2.61"}, "bader_charges_e": {"Y102": 2.19, "Y111": 2.21, "Y116": 2.21, "N139": -0.98}, "gap_eV": {"r²SCAN+rVV10": 3.83, "HSE06-D3(BJ)": 4.59}, "band_edges_from_the_vacuum_eV": {"r²SCAN+rVV10": {"highest_filled": -4.99, "lowest_empty": -1.17}, "HSE06-D3(BJ)": {"highest_filled": -5.68, "lowest_empty": -1.09}}, "dipole_e_Å": 0.15, "other_bonds_since_the_reactants": "Y102–N139, Y111–N139 and Y116–N140 formed"}, {"state": "the leaving gas", "is": "a molecule of H₂O", "lengths_Å": {"H141–O132": 0.96}, "stiff_vibrations_per_cm": [1636, 3782, 3887], "bonded_neighbours_Å": {"O132": "H141 0.96, H138 0.96", "H141": "O132 0.96"}, "bader_charges_e": {"O132": -1.23, "H141": 0.63}, "homo_lumo_gap_eV": {"r²SCAN+rVV10": 7.2, "HSE06-D3(BJ)": 7.96}}]}, "structures": {"about": "Positions in Å of the reacting groups and the atoms that hold them, with the vacuum along +z. The slab is periodic in its plane, so two bonded atoms may be printed a cell apart. The minima and saddles are r²SCAN+rVV10's.", "the path's start": "O79 -1.76 9.91 11.92; O85 -3.64 6.18 12.19; O90 -7.34 10.99 13.36; O95 -4.08 10.66 13.55; O96 -5.46 7.83 13.66; O99 0.18 10.64 13.87; O101 -1.81 7.79 13.83; Y102 -2.00 10.00 14.17; Y111 -3.70 6.55 14.41; Y113 -7.28 6.56 14.62; Y116 -5.78 9.72 14.65; O119 -5.51 5.22 14.93; O122 -2.03 5.19 14.91; O123 -1.96 12.13 14.90; O125 -7.78 8.67 14.99; O129 -5.70 11.99 15.59; O132 -3.73 8.76 15.67; H138 -3.64 8.91 16.62; N139 -6.23 7.39 17.03; N140 -6.43 8.81 17.20; H141 -5.23 7.21 17.00; H142 -6.62 6.86 17.80; H143 -6.41 9.07 18.18; H144 -7.35 8.97 16.77", "saddle 1": "O79 -1.75 9.89 11.90; O85 -3.67 6.16 12.20; O90 -7.33 10.96 13.39; O95 -4.10 10.69 13.50; O96 -5.40 7.86 13.69; O99 0.21 10.65 13.87; O101 -1.93 7.79 13.91; Y102 -1.98 10.05 14.18; Y111 -3.77 6.44 14.41; Y113 -7.32 6.54 14.55; Y116 -5.73 9.76 14.68; O119 -5.60 5.17 14.86; O122 -2.06 5.15 14.92; O123 -1.94 12.21 14.83; O125 -7.72 8.63 15.09; O129 -5.69 12.04 15.59; O132 -3.35 9.57 15.96; H138 -3.34 10.32 16.56; N139 -4.90 7.66 16.89; N140 -5.85 8.73 17.08; H141 -4.00 8.17 16.84; H142 -4.93 7.00 17.66; H143 -5.82 9.10 18.02; H144 -6.80 8.43 16.83", "saddle 2": "O79 -1.75 9.89 11.93; O85 -3.65 6.19 12.18; O90 -7.36 10.99 13.35; O95 -4.02 10.66 13.59; O96 -5.48 7.84 13.64; O99 0.19 10.68 13.85; O101 -1.79 7.77 13.84; Y102 -1.96 9.95 14.23; Y111 -3.73 6.53 14.43; Y113 -7.32 6.58 14.56; Y116 -5.84 9.76 14.56; O119 -5.58 5.25 14.95; O122 -2.04 5.18 14.89; O123 -1.95 12.22 14.96; O125 -7.72 8.68 15.08; O129 -5.72 12.04 15.55; O132 -1.39 10.55 16.68; H138 -1.62 11.44 16.18; N139 -3.52 8.53 15.83; N140 -4.54 9.23 16.62; H141 -1.25 10.73 17.62; H142 -2.74 8.35 16.47; H143 -4.11 10.04 17.08; H144 -4.92 8.64 17.35", "the path's end": "O79 -1.75 9.89 11.92; O85 -3.65 6.19 12.18; O90 -7.37 11.00 13.35; O95 -4.03 10.66 13.58; O96 -5.47 7.84 13.64; O99 0.21 10.68 13.86; O101 -1.80 7.77 13.84; Y102 -1.97 9.95 14.23; Y111 -3.72 6.54 14.43; Y113 -7.32 6.58 14.56; Y116 -5.84 9.76 14.56; O119 -5.58 5.26 14.95; O122 -2.04 5.17 14.89; O123 -1.95 12.20 14.97; O125 -7.72 8.68 15.08; O129 -5.72 12.03 15.55; O132 -1.25 10.45 16.65; H138 -1.53 11.33 16.18; N139 -3.52 8.55 15.85; N140 -4.58 9.19 16.63; H141 -0.30 10.53 16.76; H142 -2.75 8.39 16.50; H143 -4.20 9.98 17.15; H144 -4.97 8.55 17.33"}, "notes_on_the_results": {"doubts": ["N139–H141 parted between intermediate 1 and intermediate 2, where no saddle was located, so the saddles given are those of other parts of the step.", "Intermediate 2 lies 0.48 eV above intermediate 1. No path up to it was converged, so a higher saddle may lie there.", "At saddle 2 none of the step's own bonds is clearly forming or breaking: each is either well beyond a bond's length or little changed by the unstable mode, in which O132 moves most. So it's either a very loose saddle or that of another motion on the way, such as a group's turning. Values that rest on it are this path's, and a better path may lie lower."]}, "run_times": ["search for the step's paths with the learned potential PET-MAD and D3(BJ) (144 atoms): 6,039 s on 16 vCPUs (Intel Xeon).", "first guesses at the step's saddles with the learned potential PET-MAD and D3(BJ) (144 atoms): 437 s on 16 vCPUs (AMD EPYC).", "searches for saddles and their ends with a learned potential, and not DFT, 3 runs (144 atoms): 42 to 490 s each on one shared H100.", "turning groups about their bonds, with no energies: 3 s on 4 vCPUs (AMD EPYC).", "relaxations with a learned potential, and not DFT, 2 runs (141 to 144 atoms): 26 to 43 s each on one shared H100.", "checks of the proposed structures with the learned potential PET-MAD and D3(BJ), 2 runs (144 atoms): 52 to 782 s each on 8 vCPUs (AMD EPYC).", "r²SCAN+rVV10 relaxation in VASP, with the learned potential PET-MAD choosing the steps, 11 runs (138 to 144 atoms): 876 to 3,562 s each on 32 vCPUs (AMD EPYC, Intel Xeon).", "r²SCAN+rVV10 single point in VASP, after a rough start in RPBE, 17 runs (138 to 144 atoms): 475 to 938 s each on 32 vCPUs (AMD EPYC, Intel Xeon).", "r²SCAN+rVV10 relaxation of a molecule in VASP, with the learned potential PET-MAD choosing the steps, 2 runs (3 to 6 atoms): 128 to 188 s each on 8 vCPUs (AMD EPYC).", "r²SCAN+rVV10 single point of a molecule in VASP, after a rough start in RPBE, 2 runs (3 to 6 atoms): 112 to 118 s each on 8 vCPUs (AMD EPYC).", "r²SCAN+rVV10 search for saddles and their ends in VASP, with the learned potential PET-MAD choosing the steps (144 atoms): 23,206 s on 32 vCPUs (Intel Xeon).", "search for the lowest product with the learned potential PET-MAD and D3(BJ) (144 atoms): 408 s on 16 vCPUs (Intel Xeon).", "rev-vdW-DF2 single point in VASP, after a rough start in RPBE, 8 runs (138 to 144 atoms): 412 to 983 s each on 16 vCPUs (AMD EPYC, Intel Xeon).", "RPBE single point in VASP, after a rough start in RPBE, 8 runs (138 to 144 atoms): 349 to 642 s each on 16 vCPUs (AMD EPYC, Intel Xeon).", "HSE06-D3(BJ) single point in VASP, after a rough start in RPBE, 8 runs (138 to 144 atoms): 1,703 to 4,847 s each on 32 vCPUs (AMD EPYC, Intel Xeon).", "rev-vdW-DF2 single point of a molecule in VASP, after a rough start in RPBE, 2 runs (3 to 6 atoms): 39 to 43 s each on 8 vCPUs (AMD EPYC, Intel Xeon).", "RPBE single point of a molecule in VASP, after a rough start in RPBE, 2 runs (3 to 6 atoms): 15 to 24 s each on 8 vCPUs (AMD EPYC).", "HSE06-D3(BJ) single point of a molecule in VASP, after a rough start in RPBE, 2 runs (3 to 6 atoms): 28 to 35 s each on 8 vCPUs (AMD EPYC, Intel Xeon).", "r²SCAN+rVV10 force constants by finite differences in VASP, 7 runs (138 to 144 atoms): 4,190 to 13,720 s each on 32 vCPUs (AMD EPYC, Intel Xeon).", "r²SCAN+rVV10 force constants by finite differences in VASP, 2 runs (3 to 6 atoms): 332 to 370 s each on 8 vCPUs (AMD EPYC)."]}